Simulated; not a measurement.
{"formula": "SnV(PO4)2", "space_group": "P2_1/m", "property": "orbital make-up of the electronic states", "method": {"name": "r²SCAN+U (U = 1 eV on V), with Löwdin's projections of the states", "program": "our DFT code", "known_error": "In our tests on eleven compounds of Cr to Ni, VASP's U, which acts on other orbitals than our DFT code's, gave the d states 1 to 9 points more of the valence edge, in one made the lowest empty state another band's, and moved the d states' centre up by up to 0.4 eV and the anion's p down by up to 0.6 in the five where those were compared, while another choice of orbitals often changes a share by 10 to 60% of itself."}, "notes": ["Our DFT code projects the states on free atoms' orbitals, made orthogonal by Löwdin's method, and our own script averages over energy, so counts and shares are approximate.", "A shell's centre is the mean energy of the middle 80% of its filled states, over all its element's atoms, and its marks are the means around their 10% and 90% points. Its count includes its share of the bonds, so a formally empty shell has one too.", "Energies are from the valence-band top, and states are counted down to −12 eV, or −17 for Sn 5s. A shell may have gaps between its marks, so its centre is a mean and needn't be a level. Weight in a distant band can pull a mark far out, and the centre too.", "The U lowers the filled states of the shell that it acts on and raises the empty ones, so these figures depend on its size.", "The shares of the highest filled and the lowest empty state are means over any states that are degenerate with them. Those within 0.3 eV can differ, since a flatter band nearby can outweigh that state.", "The rest of the states lies in shells that aren't named, such as most elements' outer s, or in no orbital, as between the atoms. Most metals' empty p shells aren't projected on, so their neighbours' counts and shares take in part of that weight.", "These states are calculated without spin–orbit coupling, which would split Sn 5p.", "The remaining notes are on the crystal's structure and ground state.", "In our tests on oxides, the gap in r²SCAN with a U missed measured ones by 0.5 eV on average, and was about as often too wide as too narrow.", "r²SCAN+U can choose the wrong magnetic order, or give one to a crystal that really has none."], "caution": "Some of these results are doubtful; see the notes after them.", "values": {"filled_shells": {"Sn 5s": {"electrons_per_atom": 0.7, "centre_eV": -10.84, "lower_mark_eV": -12.6, "upper_mark_eV": -6.1}, "Sn 5p": {"electrons_per_atom": 0.9, "centre_eV": -8.38, "lower_mark_eV": -11.0, "upper_mark_eV": -5.6}, "V 3d": {"electrons_per_atom": 3.4, "centre_eV": -0.83, "lower_mark_eV": -6.0, "upper_mark_eV": -0.1}, "P 3p": {"electrons_per_atom": 1.0, "centre_eV": -8.15, "lower_mark_eV": -9.4, "upper_mark_eV": -5.6}, "O 2p": {"electrons_per_atom": 4.9, "centre_eV": -5.95, "lower_mark_eV": -9.4, "upper_mark_eV": -3.7}}, "shares_within_0.3_eV_of_the_valence_band_top_percent": {"V 3d": 89, "O 2p": 8, "Sn 5s": 1, "P 3p": 1, "the rest": 1}, "shares_within_0.3_eV_of_the_conduction_band_bottom_percent": {"Sn 5s": 45, "O 2p": 16, "V 3d": 6, "P 3p": 5, "Sn 5p": 1, "the rest": 27}, "shares_of_the_highest_filled_state_percent": {"V 3d": 87, "O 2p": 11, "P 3p": 1, "the rest": 1}, "shares_of_the_lowest_empty_state_percent": {"Sn 5s": 44, "O 2p": 14, "V 3d": 7, "P 3p": 5, "Sn 5p": 1, "the rest": 31}}, "structure": {"cell": {"a": 4.922, "b": 5.879, "c": 9.961, "beta": 90.46}, "sites": [["Sn", "2e", 0.0621, 0.25, 0.2242], ["V", "2e", 0.4357, 0.25, 0.7293], ["P", "2e", 0.6351, 0.25, 0.4101], ["P", "2e", 0.8881, 0.25, 0.9132], ["O", "2e", 0.1889, 0.25, 0.8968], ["O", "2e", 0.3311, 0.25, 0.3752], ["O", "2e", 0.6751, 0.25, 0.5582], ["O", "2e", 0.8101, 0.25, 0.0623], ["O", "4f", 0.256, 0.5437, 0.1592], ["O", "4f", 0.2159, 0.5483, 0.6643]], "relaxed_in": "r²SCAN+U (U = 1 eV on V)", "starting_structure": "a calculated one from the Materials Project"}, "ground_state": {"method": "r²SCAN+U", "program": "our DFT code", "energy_above_hull_meV_per_atom": 87, "magnetic_order": "antiferromagnetic"}, "notes_on_the_results": {"notes": ["What a shell has below the lowest energy that is counted, as in the 2s bands of N, O and F, is left out, so its count can be short. That limit may run through a band here, so the marks and centres of Sn 5p may depend on it."]}, "run_times": {"this_property": ["Our DFT code, r²SCAN+U single point with density of states (48 atoms, 54 k-points, 330-point k-mesh for the density of states, spin-polarised): 8.0 min on 16 vCPUs (AMD EPYC)."]}}